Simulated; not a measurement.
{"material": "CaGe on Ga₂AsSb(001)", "family": "metallic compounds on III–V and II–VI semiconductors", "design": {"semiconductor": "Ga2AsSb", "face": "(001)", "contact": "CaGe"}, "name": "CaGe on Ga₂AsSb(001)", "semiconductor": "Ga2AsSb", "semiconductor_face": "(001)", "contact": "CaGe", "contact_structure": "CrB type", "contact_space_group": "Cmcm", "spin": "none, so any magnetic order is left out", "terminating_element": null, "segregated_element": null, "method": "Periodic cells of alternating semiconductor and contact, each with two interfaces and its own orientation of the contact, which takes the strain. The learned potential PET-MAD chose each cell's endings and arrangement. Our DFT code then relaxed all but the semiconductor's middle in r²SCAN (PAW, 480 eV). A barrier joins r²SCAN's Fermi level to the bulk's HSE06 band edges through the electrostatic potential in that middle, with spin–orbit coupling in the valence edge. It and the interface energy are means of the cell's two interfaces. The interface energy is against the bulk semiconductor and the strained contact, whose strain energy is the learned potential's, at the chemical potentials given, which are in the middle of any range that is left free, and against the pure element for any added atoms. That with no reservoir has each cell at the potentials that favour it least, of those that the two crystals allow with the difference between the two mixed elements held as given. A relaxation has settled once its forces are under 0.12 eV/Å and the next step promises under 0.03 eV, or once they are under 0.35 eV/Å and two steps have gained under 0.03 eV.", "check_against_measurements": {"summary": "This method failed its comparison with measurements on such contacts. Against 47 published barriers of cleanly laid contacts on III–V crystals, nearly all pure metals and two on an antimony-covered face, it was 0.30 eV off (root mean square), and 0.19 eV too low on average. The difference between two contacts on one crystal was 0.22 eV off, which is worse than the 0.17 eV of predicting none, though the difference between two semiconductors under one metal did beat that. These compounds, the ordered alloys and interface energies are unchecked. So these values are this method's, and aren't known to be a real contact's.", "properties": {}}, "notes": ["arsenic's chemical potential is against its layers as r²SCAN relaxed them, which lie much further apart than in grey arsenic", "every interface is clean and at 0 K; the search lets the outer 3 to 4 Å of each crystal mix, which for a reactive metal can take up most or all of the contact, as that may be only 11 Å thick", "the search is short and can miss the lowest arrangement, and the barriers have no image lowering or band bending", "the k-mesh is shifted to leave out the zone's centre, so states at a band's very edge aren't sampled; a negative barrier means that the Fermi level lies in the band, and its size is rough", "VASP supplied the band edges' small steps from the k-mesh to the true extrema, and the spin–orbit shift", "the two mixed elements' chemical potentials differ as the energies of formation of GaAs and GaSb do, or as nearly as the contact allows", "Ga₂AsSb is an ordered crystal, which stands for the alloy with equal parts", "a parent compound's calculated gap is 0.2 to 0.4 eV too narrow, so this crystal's is probably narrower than the real alloy's"], "caution": "Some of these results are doubtful; see the notes after them.", "electron_barrier_eV": -0.15, "hole_barrier_eV": 0.56, "hse06_band_gap_eV": 0.41, "interface_energy_J_per_m2": -0.19, "interface_energy_with_no_reservoir_J_per_m2": 0.51, "values_are": "means over the cells", "cells_without_a_result": 0, "barrier_standard_error_eV": 0.13, "barrier_standard_error_is": "from these cells' scatter", "chemical_potentials_against_the_elements_eV": {"Ga": -0.2, "As": -0.63, "Sb": -0.2, "Ca": -0.76, "Ge": -0.76}, "cells": [{"contact_face": "(110)", "contact_strains_percent": [0.9, -1.7], "area_angstrom2": 69.7, "formula": "As16Ca27Ga27Ge18Sb16", "electron_barrier_eV": -0.29, "hole_barrier_eV": 0.71, "interface_energy_J_per_m2": -0.24, "rough_electron_barriers_at_the_semiconductors_upper_and_lower_faces_from_the_field_in_its_middle_eV": [-0.35, -0.24], "depth_of_the_deepest_atom_whose_bonding_differs_from_the_bulks_angstrom": 4.7, "k_mesh": [4, 2, 1], "largest_force_eV_per_angstrom": 0.08, "relaxation_settled": true, "thickest_mixed_layer_angstrom": 4.3, "contact_atoms": 45, "contact_atoms_over_3.6_angstrom_from_the_semiconductors": 29, "structure_from_the_learned_potential": {"lattice_angstrom": [[4.176, 4.176, 0.0], [-8.351, 8.351, 0.0], [-1.024, -0.938, 38.7]], "species": ["Ge", "Ge", "Ge", "Ge", "Ge", "Ge", "Ca", "Ca", "Ca", "Ca", "Sb", "Ca", "Sb", "Ca", "Sb", "Ca", "Sb", "Ca", "Ga", "Ga", "Ga", "Ga", "As", "As", "As", "As", "Ga", "Ga", "Ga", "Ga", "Sb", "Sb", "Sb", "Sb", "Ga", "Ga", "Ga", "Ga", "As", "As", "As", "As", "Ga", "Ga", "Ga", "Ga", "Sb", "Sb", "Sb", "Sb", "Ga", "Ga", "Ga", "Ga", "As", "As", "As", "As", "Ga", "Ga", "Ga", "Ga", "Sb", "Sb", "Sb", "Sb", "Ca", "Ca", "Ga", "Ga", "Ga", "As", "As", "As", "Ca", "Ca", "As", "Ca", "Ca", "Ca", "Ge", "Ge", "Ge", "Ge", "Ge", "Ge", "Ca", "Ca", "Ca", "Ca", "Ca", "Ca", "Ge", "Ge", "Ge", "Ge", "Ge", "Ge", "Ca", "Ca", "Ca", "Ca", "Ca", "Ca"], "cartesian_positions_angstrom": [[-4.824, 9.447, -16.029], [0.671, 3.914, -15.87], [-2.053, 6.621, -15.857], [1.11, 1.472, -15.263], [-4.475, 7.059, -15.246], [-1.729, 4.194, -14.985], [3.201, 3.57, -14.341], [-2.308, 9.125, -14.183], [0.226, 6.329, -13.936], [-5.83, 8.51, -12.842], [-3.762, 10.58, -11.995], [-1.463, 3.637, -11.74], [-4.198, 5.292, -11.546], [2.448, 3.908, -10.626], [0.19, 5.99, -10.525], [-2.566, 7.658, -10.491], [0.543, 1.636, -10.086], [-6.082, 6.717, -9.43], [-4.794, 9.482, -9.224], [0.174, 8.263, -8.974], [0.039, 3.934, -8.684], [-4.283, 12.079, -8.229], [-1.992, 8.386, -7.559], [-6.323, 8.359, -7.097], [1.96, 4.232, -7.149], [-2.054, 4.192, -7.417], [-2.065, 6.338, -6.005], [-6.233, 6.193, -5.904], [-6.288, 10.475, -5.834], [2.074, 6.367, -5.892], [0.0, 6.264, -4.326], [-4.176, 6.264, -4.326], [-4.176, 10.439, -4.326], [0.0, 2.088, -4.326], [-4.176, 4.176, -2.748], [-4.176, 8.351, -2.748], [0.0, 0.0, -2.748], [0.0, 4.176, -2.748], [-2.088, 8.351, -1.374], [-6.264, 8.351, -1.374], [2.088, 4.176, -1.374], [-2.088, 4.176, -1.374], [-2.088, 6.264, 0.0], [-6.264, 6.264, 0.0], [-6.264, 10.439, 0.0], [2.088, 6.264, 0.0], [0.0, 6.264, 1.579], [-4.176, 6.264, 1.579], [-4.176, 10.439, 1.579], [0.0, 2.088, 1.579], [-4.176, 4.176, 3.158], [-4.176, 8.351, 3.158], [0.0, 0.0, 3.158], [0.0, 4.176, 3.158], [-2.088, 8.351, 4.531], [-6.264, 8.351, 4.531], [2.088, 4.176, 4.531], [-2.088, 4.176, 4.531], [-2.127, 6.32, 5.878], [-6.37, 6.273, 5.899], [-6.213, 10.426, 5.926], [2.117, 6.218, 5.901], [0.094, 2.103, 7.559], [-4.288, 6.237, 7.436], [0.014, 6.253, 7.571], [-4.19, 10.294, 7.635], [-2.172, 4.205, 8.15], [-1.374, 8.432, 9.534], [-4.252, 8.032, 9.376], [4.196, 4.167, 9.08], [0.49, 4.216, 9.347], [-6.428, 8.233, 10.655], [-1.473, 4.379, 10.91], [2.424, 4.257, 10.786], [-4.204, 10.173, 11.338], [0.667, 6.359, 12.06], [-1.308, 8.695, 12.437], [0.349, 2.417, 12.136], [-3.113, 6.256, 12.377], [-6.234, 7.754, 13.47], [-1.398, 7.432, 14.597], [1.312, 4.564, 14.463], [-4.302, 10.099, 14.401], [-1.124, 4.92, 14.821], [1.605, 2.103, 14.994], [-3.851, 7.704, 15.145], [1.129, 7.114, 16.147], [-1.715, 9.848, 16.271], [3.775, 4.289, 16.159], [-2.254, 6.526, 17.427], [-5.079, 9.322, 17.388], [0.474, 3.769, 17.369], [-4.29, 4.477, 18.609], [-7.13, 7.274, 18.577], [-1.548, 1.722, 18.577], [0.186, 6.204, 19.249], [-2.587, 8.984, 19.245], [2.934, 3.438, 19.215], [-1.863, 4.164, 20.474], [-4.635, 6.921, 20.425], [0.887, 1.399, 20.428], [-0.988, 7.785, 21.64], [-3.783, 10.59, 21.553], [1.744, 5.043, 21.64]]}, "structure_relaxed_in_r2scan": {"lattice_angstrom": [[4.176, 4.176, 0.0], [-8.351, 8.351, 0.0], [-0.993, -0.895, 38.705]], "species": ["Ge", "Ge", "Ge", "Ge", "Ge", "Ge", "Ca", "Ca", "Ca", "Ca", "Sb", "Ca", "Sb", "Ca", "Sb", "Ca", "Sb", "Ca", "Ga", "Ga", "Ga", "Ga", "As", "As", "As", "As", "Ga", "Ga", "Ga", "Ga", "Sb", "Sb", "Sb", "Sb", "Ga", "Ga", "Ga", "Ga", "As", "As", "As", "As", "Ga", "Ga", "Ga", "Ga", "Sb", "Sb", "Sb", "Sb", "Ga", "Ga", "Ga", "Ga", "As", "As", "As", "As", "Ga", "Ga", "Ga", "Ga", "Sb", "Sb", "Sb", "Sb", "Ca", "Ca", "Ga", "Ga", "Ga", "As", "As", "As", "Ca", "Ca", "As", "Ca", "Ca", "Ca", "Ge", "Ge", "Ge", "Ge", "Ge", "Ge", "Ca", "Ca", "Ca", "Ca", "Ca", "Ca", "Ge", "Ge", "Ge", "Ge", "Ge", "Ge", "Ca", "Ca", "Ca", "Ca", "Ca", "Ca"], "cartesian_positions_angstrom": [[-4.823, 9.456, -16.034], [0.672, 3.902, -15.88], [-2.042, 6.619, -15.846], [1.109, 1.469, -15.259], [-4.472, 7.069, -15.233], [-1.718, 4.178, -14.987], [3.193, 3.584, -14.314], [-2.293, 9.136, -14.177], [0.247, 6.317, -13.922], [-5.847, 8.537, -12.832], [-3.755, 10.576, -11.977], [-1.455, 3.624, -11.753], [-4.178, 5.295, -11.513], [2.462, 3.974, -10.638], [0.181, 6.002, -10.484], [-2.564, 7.705, -10.521], [0.597, 1.651, -10.074], [-6.052, 6.744, -9.443], [-4.84, 9.538, -9.288], [0.168, 8.25, -8.934], [0.036, 3.933, -8.676], [-4.276, 12.062, -8.206], [-1.999, 8.377, -7.549], [-6.322, 8.339, -7.09], [1.96, 4.228, -7.154], [-2.049, 4.19, -7.399], [-2.062, 6.341, -6.01], [-6.236, 6.169, -5.912], [-6.288, 10.46, -5.842], [2.074, 6.361, -5.897], [0.0, 6.264, -4.326], [-4.176, 6.264, -4.326], [-4.176, 10.439, -4.326], [0.0, 2.088, -4.326], [-4.176, 4.176, -2.748], [-4.176, 8.351, -2.748], [0.0, 0.0, -2.748], [0.0, 4.176, -2.748], [-2.088, 8.351, -1.374], [-6.264, 8.351, -1.374], [2.088, 4.176, -1.374], [-2.088, 4.176, -1.374], [-2.088, 6.264, 0.0], [-6.264, 6.264, 0.0], [-6.264, 10.439, 0.0], [2.088, 6.264, 0.0], [0.0, 6.264, 1.579], [-4.176, 6.264, 1.579], [-4.176, 10.439, 1.579], [0.0, 2.088, 1.579], [-4.176, 4.176, 3.158], [-4.176, 8.351, 3.158], [0.0, 0.0, 3.158], [0.0, 4.176, 3.158], [-2.088, 8.351, 4.531], [-6.264, 8.351, 4.531], [2.088, 4.176, 4.531], [-2.088, 4.176, 4.531], [-2.136, 6.315, 5.886], [-6.361, 6.27, 5.906], [-6.204, 10.431, 5.918], [2.104, 6.212, 5.897], [0.096, 2.096, 7.534], [-4.294, 6.229, 7.446], [-0.001, 6.238, 7.554], [-4.198, 10.296, 7.603], [-2.189, 4.177, 8.153], [-1.336, 8.408, 9.597], [-4.229, 8.054, 9.33], [4.214, 4.16, 9.064], [0.49, 4.189, 9.309], [-6.398, 8.217, 10.605], [-1.458, 4.378, 10.872], [2.421, 4.262, 10.729], [-4.198, 10.178, 11.319], [0.682, 6.32, 12.112], [-1.322, 8.67, 12.448], [0.37, 2.481, 12.204], [-3.062, 6.151, 12.485], [-6.23, 7.744, 13.456], [-1.39, 7.441, 14.638], [1.319, 4.547, 14.467], [-4.296, 10.108, 14.389], [-1.174, 4.916, 14.852], [1.625, 2.088, 15.007], [-3.855, 7.703, 15.127], [1.117, 7.079, 16.14], [-1.706, 9.855, 16.259], [3.762, 4.298, 16.146], [-2.26, 6.524, 17.426], [-5.078, 9.318, 17.374], [0.468, 3.783, 17.34], [-4.299, 4.479, 18.608], [-7.133, 7.273, 18.58], [-1.563, 1.714, 18.588], [0.191, 6.218, 19.277], [-2.577, 9.008, 19.257], [2.952, 3.453, 19.224], [-1.858, 4.178, 20.488], [-4.617, 6.934, 20.445], [0.899, 1.417, 20.43], [-0.963, 7.812, 21.671], [-3.75, 10.624, 21.585], [1.754, 5.064, 21.673]]}}, {"contact_face": "(021)", "contact_strains_percent": [-1.7, -3.4], "area_angstrom2": 87.2, "formula": "As25Ca32Ga45Ge24Sb25", "electron_barrier_eV": 0.1, "hole_barrier_eV": 0.31, "interface_energy_J_per_m2": -0.17, "rough_electron_barriers_at_the_semiconductors_upper_and_lower_faces_from_the_field_in_its_middle_eV": [0.34, -0.15], "k_mesh": [4, 4, 1], "largest_force_eV_per_angstrom": 0.05, "relaxation_settled": true, "thickest_mixed_layer_angstrom": 2.5, "contact_atoms": 56, "contact_atoms_over_3.6_angstrom_from_the_semiconductors": 37, "structure_from_the_learned_potential": {"lattice_angstrom": [[4.176, 8.351, 0.0], [-8.351, 4.176, 0.0], [-1.03, 2.159, 44.208]], "species": ["Ca", "Ca", "Ca", "Ge", "Ge", "Ge", "Ge", "Ge", "Ge", "Ca", "Ca", "Ca", "Ca", "Ca", "Ca", "As", "As", "As", "As", "As", "Ga", "Ga", "Ga", "Ga", "Ga", "Ca", "Sb", "Sb", "Sb", "Sb", "Sb", "Ga", "Ga", "Ga", "Ga", "Ga", "As", "As", "As", "As", "As", "Ga", "Ga", "Ga", "Ga", "Ga", "Sb", "Sb", "Sb", "Sb", "Sb", "Ga", "Ga", "Ga", "Ga", "Ga", "As", "As", "As", "As", "As", "Ga", "Ga", "Ga", "Ga", "Ga", "Sb", "Sb", "Sb", "Sb", "Sb", "Ga", "Ga", "Ga", "Ga", "Ga", "As", "As", "As", "As", "As", "Ga", "Ga", "Ga", "Ga", "Ga", "Sb", "Sb", "Sb", "Sb", "Sb", "Ga", "Ga", "Ga", "Ga", "Ga", "As", "As", "As", "As", "As", "Ga", "Ga", "Ga", "Ga", "Ca", "Sb", "Sb", "Sb", "Sb", "Sb", "Ga", "Ca", "Ca", "Ca", "Ca", "Ca", "Ca", "Ge", "Ge", "Ge", "Ge", "Ge", "Ge", "Ca", "Ca", "Ca", "Ca", "Ca", "Ca", "Ge", "Ge", "Ge", "Ge", "Ge", "Ge", "Ca", "Ca", "Ca", "Ca", "Ca", "Ca", "Ge", "Ge", "Ge", "Ge", "Ge", "Ge", "Ca", "Ca", "Ca"], "cartesian_positions_angstrom": [[-2.945, 4.678, -18.391], [-2.941, 11.606, -18.37], [1.254, 6.042, -18.359], [-5.595, 5.594, -17.143], [-1.442, 6.954, -17.098], [2.837, 8.348, -17.122], [-2.141, 2.408, -16.62], [-6.33, 7.892, -16.56], [-2.215, 9.272, -16.451], [-4.938, 3.239, -15.328], [0.482, 8.53, -15.249], [-0.404, 4.804, -15.184], [-4.802, 10.141, -14.932], [0.315, 1.548, -14.928], [-4.175, 6.741, -14.448], [-2.341, 2.925, -14.115], [-2.168, 8.923, -13.826], [1.844, 4.091, -13.2], [-6.17, 4.472, -13.182], [1.961, 7.644, -13.067], [-0.607, 6.824, -12.94], [-2.074, 10.689, -12.03], [-2.142, 1.434, -12.03], [-6.254, 6.366, -11.662], [2.13, 5.806, -11.482], [-1.955, 4.389, -11.619], [-3.982, 6.363, -10.374], [-0.0, 10.432, -10.376], [-0.102, 2.051, -10.277], [-4.016, 10.398, -10.221], [-0.058, 6.346, -10.162], [-4.193, 4.275, -8.759], [-4.196, 12.506, -8.661], [-4.075, 8.316, -8.648], [-0.076, 4.169, -8.626], [0.006, 8.439, -8.609], [-6.258, 4.192, -7.329], [2.099, 4.168, -7.342], [2.095, 8.355, -7.269], [-2.147, 4.169, -7.275], [-2.058, 8.364, -7.227], [-2.084, 10.476, -5.902], [-6.263, 6.274, -5.925], [2.082, 6.238, -5.918], [-2.091, 2.09, -5.895], [-2.084, 6.256, -5.892], [-4.176, 2.088, -4.326], [-4.176, 6.264, -4.326], [-4.176, 10.439, -4.326], [0.0, 2.088, -4.326], [0.0, 6.264, -4.326], [-4.176, 4.176, -2.748], [-4.176, 8.351, -2.748], [0.0, 0.0, -2.748], [0.0, 4.176, -2.748], [0.0, 8.351, -2.748], [-6.264, 4.176, -1.374], [2.088, 4.176, -1.374], [2.088, 8.351, -1.374], [-2.088, 4.176, -1.374], [-2.088, 8.351, -1.374], [-2.088, 10.439, 0.0], [-6.264, 6.264, 0.0], [2.088, 6.264, 0.0], [-2.088, 2.088, 0.0], [-2.088, 6.264, 0.0], [-4.176, 2.088, 1.579], [-4.176, 6.264, 1.579], [-4.176, 10.439, 1.579], [0.0, 2.088, 1.579], [0.0, 6.264, 1.579], [-4.176, 4.176, 3.158], [-4.176, 8.351, 3.158], [0.0, 0.0, 3.158], [0.0, 4.176, 3.158], [0.0, 8.351, 3.158], [-6.264, 4.176, 4.531], [2.088, 4.176, 4.531], [2.088, 8.351, 4.531], [-2.088, 4.176, 4.531], [-2.088, 8.351, 4.531], [-2.073, 10.44, 5.9], [-6.258, 6.262, 5.908], [2.072, 6.267, 5.9], [-2.068, 2.083, 5.924], [-2.122, 6.268, 5.924], [-4.175, 10.433, 7.443], [-0.02, 6.277, 7.484], [-4.167, 2.094, 7.501], [0.031, 2.094, 7.509], [-4.207, 6.222, 7.54], [-4.274, 8.373, 9.045], [-8.248, 4.139, 9.048], [-0.01, 8.361, 9.084], [0.02, 4.208, 9.079], [-4.192, 4.124, 9.17], [2.18, 8.494, 10.379], [-2.187, 8.242, 10.41], [2.045, 4.323, 10.465], [-6.265, 4.037, 10.539], [-2.032, 4.148, 10.53], [2.074, 6.44, 11.659], [-2.158, 10.268, 11.78], [-2.025, 6.236, 11.867], [-1.998, 2.086, 11.974], [-6.324, 6.32, 12.28], [0.106, 6.952, 13.392], [-4.325, 10.432, 13.443], [-0.065, 9.887, 13.409], [-3.729, 5.625, 13.844], [-0.33, 2.382, 14.213], [-4.409, 8.05, 14.669], [2.37, 8.379, 15.715], [1.222, 4.807, 15.713], [-2.869, 3.296, 15.834], [-2.525, 10.339, 15.864], [-1.697, 7.029, 16.006], [-5.998, 5.688, 15.998], [-4.367, 8.042, 17.149], [-0.187, 2.389, 17.321], [-0.141, 9.302, 17.38], [-5.123, 10.367, 17.802], [-0.964, 4.728, 17.887], [-5.086, 3.355, 17.927], [-7.767, 4.283, 19.128], [-3.582, 5.695, 19.131], [0.602, 7.076, 19.152], [1.711, 3.752, 19.228], [-2.454, 9.304, 19.267], [-2.48, 2.303, 19.284], [-5.105, 3.296, 20.51], [-0.934, 4.66, 20.494], [-5.101, 10.226, 20.468], [-5.876, 5.63, 21.178], [-1.712, 7.018, 21.196], [2.484, 8.388, 21.218], [-0.15, 9.312, 22.436], [-0.145, 2.352, 22.413], [-4.334, 7.931, 22.422], [0.958, 5.975, 22.551], [-3.22, 11.537, 22.538], [-3.213, 4.586, 22.545], [-5.842, 5.476, 23.772], [-1.678, 6.892, 23.783], [2.52, 8.266, 23.807], [1.746, 3.64, 24.458], [-2.461, 9.255, 24.48], [-2.428, 2.295, 24.477], [-5.082, 3.183, 25.666], [-0.854, 4.614, 25.688], [-5.105, 10.138, 25.77]]}, "structure_relaxed_in_r2scan": {"lattice_angstrom": [[4.176, 8.351, 0.0], [-8.351, 4.176, 0.0], [-1.037, 2.178, 44.147]], "species": ["Ca", "Ca", "Ca", "Ge", "Ge", "Ge", "Ge", "Ge", "Ge", "Ca", "Ca", "Ca", "Ca", "Ca", "Ca", "As", "As", "As", "As", "As", "Ga", "Ga", "Ga", "Ga", "Ga", "Ca", "Sb", "Sb", "Sb", "Sb", "Sb", "Ga", "Ga", "Ga", "Ga", "Ga", "As", "As", "As", "As", "As", "Ga", "Ga", "Ga", "Ga", "Ga", "Sb", "Sb", "Sb", "Sb", "Sb", "Ga", "Ga", "Ga", "Ga", "Ga", "As", "As", "As", "As", "As", "Ga", "Ga", "Ga", "Ga", "Ga", "Sb", "Sb", "Sb", "Sb", "Sb", "Ga", "Ga", "Ga", "Ga", "Ga", "As", "As", "As", "As", "As", "Ga", "Ga", "Ga", "Ga", "Ga", "Sb", "Sb", "Sb", "Sb", "Sb", "Ga", "Ga", "Ga", "Ga", "Ga", "As", "As", "As", "As", "As", "Ga", "Ga", "Ga", "Ga", "Ca", "Sb", "Sb", "Sb", "Sb", "Sb", "Ga", "Ca", "Ca", "Ca", "Ca", "Ca", "Ca", "Ge", "Ge", "Ge", "Ge", "Ge", "Ge", "Ca", "Ca", "Ca", "Ca", "Ca", "Ca", "Ge", "Ge", "Ge", "Ge", "Ge", "Ge", "Ca", "Ca", "Ca", "Ca", "Ca", "Ca", "Ge", "Ge", "Ge", "Ge", "Ge", "Ge", "Ca", "Ca", "Ca"], "cartesian_positions_angstrom": [[-2.93, 4.679, -18.355], [-2.933, 11.596, -18.338], [1.273, 6.024, -18.34], [-5.586, 5.585, -17.129], [-1.415, 6.959, -17.073], [2.829, 8.35, -17.113], [-2.131, 2.414, -16.634], [-6.33, 7.893, -16.543], [-2.204, 9.284, -16.439], [-4.925, 3.256, -15.299], [0.497, 8.573, -15.21], [-0.401, 4.776, -15.163], [-4.821, 10.116, -14.899], [0.328, 1.537, -14.929], [-4.193, 6.748, -14.41], [-2.343, 2.89, -14.094], [-2.178, 8.914, -13.795], [1.828, 4.098, -13.141], [-6.184, 4.475, -13.165], [1.947, 7.638, -13.046], [-0.651, 6.861, -12.927], [-2.05, 10.694, -12.027], [-2.145, 1.42, -11.989], [-6.256, 6.357, -11.639], [2.13, 5.808, -11.439], [-1.873, 4.395, -11.633], [-3.966, 6.344, -10.383], [0.003, 10.428, -10.356], [-0.096, 2.026, -10.258], [-3.997, 10.406, -10.218], [-0.064, 6.367, -10.142], [-4.187, 4.268, -8.765], [-4.199, 12.49, -8.635], [-4.061, 8.308, -8.664], [-0.09, 4.169, -8.638], [0.002, 8.442, -8.587], [-6.251, 4.189, -7.322], [2.1, 4.163, -7.363], [2.09, 8.348, -7.251], [-2.152, 4.163, -7.273], [-2.064, 8.362, -7.213], [-2.086, 10.474, -5.896], [-6.26, 6.275, -5.927], [2.08, 6.226, -5.918], [-2.089, 2.086, -5.888], [-2.084, 6.25, -5.887], [-4.176, 2.088, -4.326], [-4.176, 6.264, -4.326], [-4.176, 10.439, -4.326], [0.0, 2.088, -4.326], [0.0, 6.264, -4.326], [-4.176, 4.176, -2.748], [-4.176, 8.351, -2.748], [0.0, 0.0, -2.748], [0.0, 4.176, -2.748], [0.0, 8.351, -2.748], [-6.264, 4.176, -1.374], [2.088, 4.176, -1.374], [2.088, 8.351, -1.374], [-2.088, 4.176, -1.374], [-2.088, 8.351, -1.374], [-2.088, 10.439, 0.0], [-6.264, 6.264, 0.0], [2.088, 6.264, 0.0], [-2.088, 2.088, 0.0], [-2.088, 6.264, 0.0], [-4.176, 2.088, 1.579], [-4.176, 6.264, 1.579], [-4.176, 10.439, 1.579], [0.0, 2.088, 1.579], [0.0, 6.264, 1.579], [-4.176, 4.176, 3.158], [-4.176, 8.351, 3.158], [0.0, 0.0, 3.158], [0.0, 4.176, 3.158], [0.0, 8.351, 3.158], [-6.264, 4.176, 4.531], [2.088, 4.176, 4.531], [2.088, 8.351, 4.531], [-2.088, 4.176, 4.531], [-2.088, 8.351, 4.531], [-2.072, 10.441, 5.903], [-6.263, 6.263, 5.903], [2.076, 6.266, 5.902], [-2.073, 2.08, 5.931], [-2.125, 6.271, 5.925], [-4.171, 10.44, 7.441], [-0.022, 6.284, 7.468], [-4.171, 2.102, 7.503], [0.031, 2.098, 7.5], [-4.218, 6.235, 7.524], [-4.294, 8.379, 9.036], [-8.232, 4.148, 9.041], [-0.014, 8.358, 9.081], [0.002, 4.216, 9.057], [-4.206, 4.148, 9.152], [2.178, 8.494, 10.345], [-2.2, 8.247, 10.399], [2.026, 4.332, 10.445], [-6.261, 4.055, 10.538], [-2.054, 4.175, 10.483], [2.099, 6.449, 11.651], [-2.138, 10.276, 11.768], [-2.04, 6.244, 11.868], [-1.914, 2.105, 11.893], [-6.278, 6.346, 12.294], [0.111, 7.006, 13.367], [-4.299, 10.401, 13.428], [-0.018, 9.906, 13.348], [-3.696, 5.585, 13.877], [-0.374, 2.3, 14.098], [-4.557, 8.01, 14.64], [2.426, 8.352, 15.696], [1.135, 4.714, 15.666], [-2.801, 3.254, 15.817], [-2.473, 10.291, 15.812], [-1.698, 6.991, 15.979], [-6.068, 5.696, 15.972], [-4.312, 8.038, 17.157], [-0.136, 2.367, 17.49], [-0.116, 9.278, 17.387], [-5.104, 10.332, 17.81], [-0.948, 4.7, 17.916], [-5.067, 3.336, 17.906], [-7.761, 4.281, 19.152], [-3.576, 5.689, 19.12], [0.618, 7.067, 19.147], [1.743, 3.742, 19.25], [-2.431, 9.301, 19.268], [-2.454, 2.298, 19.302], [-5.09, 3.303, 20.482], [-0.923, 4.692, 20.483], [-5.079, 10.23, 20.457], [-5.871, 5.614, 21.198], [-1.708, 7.027, 21.203], [2.489, 8.366, 21.235], [-0.142, 9.32, 22.406], [-0.136, 2.355, 22.373], [-4.33, 7.943, 22.407], [0.956, 5.988, 22.538], [-3.208, 11.548, 22.542], [-3.2, 4.599, 22.545], [-5.826, 5.498, 23.76], [-1.674, 6.924, 23.764], [2.527, 8.279, 23.795], [1.748, 3.643, 24.448], [-2.462, 9.273, 24.475], [-2.426, 2.304, 24.453], [-5.085, 3.212, 25.641], [-0.848, 4.628, 25.648], [-5.107, 10.149, 25.752]]}}, {"contact_face": "(001)", "contact_strains_percent": [1.5, -6.8], "area_angstrom2": 69.7, "formula": "As16Ca22Ga34Ge16Sb20", "electron_barrier_eV": -0.26, "hole_barrier_eV": 0.67, "interface_energy_J_per_m2": -0.17, "k_mesh": [4, 2, 1], "largest_force_eV_per_angstrom": 0.09, "relaxation_settled": true, "thickest_mixed_layer_angstrom": 2.1, "contact_atoms": 38, "contact_atoms_over_3.6_angstrom_from_the_semiconductors": 19, "structure_from_the_learned_potential": {"lattice_angstrom": [[4.176, 4.176, 0.0], [-8.351, 8.351, 0.0], [-0.117, 2.952, 39.467]], "species": ["Ge", "Ge", "Ca", "Ge", "Ca", "Ca", "Ga", "Ge", "Ca", "Ca", "Ca", "Sb", "Sb", "Sb", "Sb", "Ga", "Ga", "Ga", "Ga", "As", "As", "As", "As", "Ga", "Ga", "Ga", "Ga", "Sb", "Sb", "Sb", "Sb", "Ga", "Ga", "Ga", "Ga", "As", "As", "As", "As", "Ga", "Ga", "Ga", "Ga", "Sb", "Sb", "Sb", "Sb", "Ga", "Ga", "Ga", "Ga", "As", "As", "As", "As", "Ga", "Ga", "Ga", "Ga", "Sb", "Sb", "Sb", "Sb", "Ga", "Ga", "Ga", "Ga", "As", "As", "As", "As", "Ga", "Ga", "Ga", "Ga", "Sb", "Sb", "Sb", "Sb", "Ca", "Ca", "Ca", "Ca", "Ga", "Ge", "Ca", "Ca", "Ge", "Ca", "Ge", "Ca", "Ca", "Ca", "Ge", "Ge", "Ge", "Ge", "Ge", "Ge", "Ca", "Ca", "Ca", "Ca", "Ca", "Ca", "Ge", "Ge", "Ge"], "cartesian_positions_angstrom": [[-2.617, 4.427, -14.076], [-2.606, 10.006, -13.899], [-3.956, 7.08, -13.917], [1.623, 3.265, -13.847], [0.204, 5.879, -13.889], [0.318, 0.483, -13.83], [-5.041, 9.883, -12.852], [-6.271, 7.49, -11.841], [-1.802, 8.494, -11.462], [-1.976, 4.077, -11.305], [2.154, 4.152, -10.991], [-4.042, 6.48, -10.472], [0.212, 1.979, -10.364], [-0.003, 6.26, -10.377], [-4.07, 10.406, -10.28], [-0.006, 8.407, -8.703], [-0.035, 4.077, -8.666], [-4.222, 8.357, -8.614], [0.065, 0.027, -8.613], [-2.086, 8.372, -7.308], [-6.259, 8.33, -7.227], [2.082, 4.176, -7.31], [-2.11, 4.197, -7.311], [-2.08, 6.284, -5.907], [-6.261, 6.248, -5.878], [-6.264, 10.454, -5.896], [2.079, 6.261, -5.914], [0.0, 6.264, -4.326], [-4.176, 6.264, -4.326], [-4.176, 10.439, -4.326], [0.0, 2.088, -4.326], [-4.176, 4.176, -2.748], [-4.176, 8.351, -2.748], [0.0, 0.0, -2.748], [0.0, 4.176, -2.748], [-2.088, 8.351, -1.374], [-6.264, 8.351, -1.374], [2.088, 4.176, -1.374], [-2.088, 4.176, -1.374], [-2.088, 6.264, 0.0], [-6.264, 6.264, 0.0], [-6.264, 10.439, 0.0], [2.088, 6.264, 0.0], [0.0, 6.264, 1.579], [-4.176, 6.264, 1.579], [-4.176, 10.439, 1.579], [0.0, 2.088, 1.579], [-4.176, 4.176, 3.158], [-4.176, 8.351, 3.158], [0.0, 0.0, 3.158], [0.0, 4.176, 3.158], [-2.088, 8.351, 4.531], [-6.264, 8.351, 4.531], [2.088, 4.176, 4.531], [-2.088, 4.176, 4.531], [-2.097, 6.262, 5.898], [-6.267, 6.262, 5.896], [-6.261, 10.443, 5.895], [2.091, 6.267, 5.9], [-0.006, 6.257, 7.484], [0.008, 2.086, 7.489], [-4.176, 10.435, 7.488], [-4.185, 6.253, 7.494], [0.021, 4.176, 9.061], [-8.319, 8.35, 9.059], [-4.201, 8.347, 9.059], [-0.034, 8.335, 9.065], [-2.097, 4.146, 10.415], [2.129, 4.165, 10.44], [-2.136, 8.354, 10.456], [-6.257, 8.361, 10.482], [-2.15, 6.231, 11.75], [-1.984, 2.061, 11.792], [-6.299, 6.275, 11.84], [-6.22, 10.466, 11.846], [-0.043, 6.197, 13.389], [-4.223, 6.197, 13.522], [0.12, 2.134, 13.569], [-4.185, 10.499, 13.619], [-2.121, 4.05, 14.22], [-2.172, 8.266, 14.32], [-6.204, 8.358, 14.61], [2.202, 4.392, 14.655], [-0.954, 5.919, 16.291], [1.435, 6.008, 17.162], [0.008, 3.06, 17.167], [-4.066, 10.227, 17.202], [-2.621, 7.615, 17.252], [-3.923, 4.771, 17.223], [-6.882, 8.811, 17.383], [3.269, 4.682, 19.314], [-4.983, 7.539, 19.312], [-0.854, 6.111, 19.346], [-6.383, 10.273, 19.38], [-2.103, 8.98, 19.367], [-2.198, 3.293, 19.316], [-6.905, 8.791, 21.437], [-2.674, 7.438, 21.369], [1.473, 6.006, 21.416], [-4.034, 10.202, 21.411], [-3.978, 4.645, 21.405], [0.144, 3.228, 21.404], [3.28, 4.736, 23.512], [-5.056, 7.469, 23.448], [-0.819, 6.128, 23.48], [-6.378, 10.292, 23.509], [-2.182, 8.879, 23.421], [-2.116, 3.366, 23.453]]}, "structure_relaxed_in_r2scan": {"lattice_angstrom": [[4.176, 4.176, 0.0], [-8.351, 8.351, 0.0], [-0.138, 2.949, 39.424]], "species": ["Ge", "Ge", "Ca", "Ge", "Ca", "Ca", "Ga", "Ge", "Ca", "Ca", "Ca", "Sb", "Sb", "Sb", "Sb", "Ga", "Ga", "Ga", "Ga", "As", "As", "As", "As", "Ga", "Ga", "Ga", "Ga", "Sb", "Sb", "Sb", "Sb", "Ga", "Ga", "Ga", "Ga", "As", "As", "As", "As", "Ga", "Ga", "Ga", "Ga", "Sb", "Sb", "Sb", "Sb", "Ga", "Ga", "Ga", "Ga", "As", "As", "As", "As", "Ga", "Ga", "Ga", "Ga", "Sb", "Sb", "Sb", "Sb", "Ga", "Ga", "Ga", "Ga", "As", "As", "As", "As", "Ga", "Ga", "Ga", "Ga", "Sb", "Sb", "Sb", "Sb", "Ca", "Ca", "Ca", "Ca", "Ga", "Ge", "Ca", "Ca", "Ge", "Ca", "Ge", "Ca", "Ca", "Ca", "Ge", "Ge", "Ge", "Ge", "Ge", "Ge", "Ca", "Ca", "Ca", "Ca", "Ca", "Ca", "Ge", "Ge", "Ge"], "cartesian_positions_angstrom": [[-2.568, 4.45, -14.027], [-2.59, 10.054, -13.876], [-3.936, 7.088, -13.882], [1.658, 3.275, -13.846], [0.228, 5.898, -13.873], [0.346, 0.507, -13.851], [-4.993, 9.88, -12.828], [-6.296, 7.55, -11.86], [-1.79, 8.481, -11.441], [-1.986, 4.094, -11.266], [2.186, 4.145, -10.994], [-4.052, 6.483, -10.484], [0.221, 1.988, -10.364], [0.024, 6.247, -10.346], [-4.048, 10.366, -10.28], [-0.014, 8.418, -8.711], [-0.033, 4.068, -8.657], [-4.27, 8.348, -8.631], [0.088, -0.004, -8.644], [-2.109, 8.358, -7.317], [-6.276, 8.319, -7.201], [2.09, 4.171, -7.318], [-2.115, 4.198, -7.298], [-2.083, 6.285, -5.919], [-6.266, 6.225, -5.887], [-6.265, 10.455, -5.905], [2.081, 6.256, -5.926], [0.0, 6.264, -4.326], [-4.176, 6.264, -4.326], [-4.176, 10.439, -4.326], [0.0, 2.088, -4.326], [-4.176, 4.176, -2.748], [-4.176, 8.351, -2.748], [0.0, 0.0, -2.748], [0.0, 4.176, -2.748], [-2.088, 8.351, -1.374], [-6.264, 8.351, -1.374], [2.088, 4.176, -1.374], [-2.088, 4.176, -1.374], [-2.088, 6.264, 0.0], [-6.264, 6.264, 0.0], [-6.264, 10.439, 0.0], [2.088, 6.264, 0.0], [0.0, 6.264, 1.579], [-4.176, 6.264, 1.579], [-4.176, 10.439, 1.579], [0.0, 2.088, 1.579], [-4.176, 4.176, 3.158], [-4.176, 8.351, 3.158], [0.0, 0.0, 3.158], [0.0, 4.176, 3.158], [-2.088, 8.351, 4.531], [-6.264, 8.351, 4.531], [2.088, 4.176, 4.531], [-2.088, 4.176, 4.531], [-2.095, 6.26, 5.908], [-6.264, 6.26, 5.905], [-6.259, 10.442, 5.905], [2.093, 6.267, 5.909], [-0.002, 6.263, 7.478], [0.011, 2.089, 7.489], [-4.172, 10.437, 7.488], [-4.184, 6.257, 7.493], [0.025, 4.184, 9.063], [-8.319, 8.351, 9.065], [-4.198, 8.347, 9.067], [-0.028, 8.338, 9.071], [-2.087, 4.155, 10.4], [2.132, 4.168, 10.433], [-2.131, 8.357, 10.449], [-6.255, 8.361, 10.476], [-2.131, 6.226, 11.751], [-2.007, 2.069, 11.789], [-6.295, 6.273, 11.843], [-6.216, 10.469, 11.859], [-0.029, 6.191, 13.377], [-4.216, 6.197, 13.5], [0.113, 2.136, 13.546], [-4.175, 10.504, 13.608], [-2.114, 4.051, 14.254], [-2.156, 8.257, 14.329], [-6.196, 8.365, 14.617], [2.208, 4.386, 14.712], [-0.978, 5.92, 16.331], [1.417, 5.993, 17.2], [-0.007, 3.07, 17.199], [-4.071, 10.244, 17.221], [-2.603, 7.638, 17.252], [-3.908, 4.764, 17.255], [-6.867, 8.842, 17.354], [3.261, 4.673, 19.32], [-4.986, 7.546, 19.31], [-0.872, 6.1, 19.383], [-6.405, 10.271, 19.385], [-2.127, 8.998, 19.364], [-2.214, 3.284, 19.314], [-6.892, 8.786, 21.429], [-2.671, 7.441, 21.364], [1.487, 6.002, 21.408], [-4.037, 10.192, 21.397], [-3.989, 4.636, 21.396], [0.141, 3.215, 21.392], [3.292, 4.712, 23.488], [-5.061, 7.476, 23.435], [-0.818, 6.134, 23.453], [-6.373, 10.307, 23.47], [-2.191, 8.883, 23.417], [-2.142, 3.372, 23.431]]}}], "notes_on_the_results": {"notes": ["in cells 1 and 2 the two interfaces together are rich in the semiconductor's anions, as the search could choose among a face's endings and add atoms; a real contact with fewer to draw on could have another barrier", "at electron barriers under 0.19 eV the Fermi level is inside r²SCAN's own conduction band, whose electrons may hold the barrier up", "in all of its cells the two crystals have mixed, so the interface isn't abrupt: the barrier there is that of the mixed layer found, and not of the contact's own crystal and face, and the interface energy includes the heat of that reaction, as far as this thin cell and short search let it go", "the search could add or remove atoms at the chemical potentials given, as if from a reservoir, and the interface energy includes what that gained; had the two crystals been their only source, with pure elements left over or the alloy's proportions shifted, the same cells would give 0.51 J/m², or less if those elements reacted in turn", "along (001) this ordered alloy is a stack of pure planes, and the search tried only three of each face's four endings, so which parent compound's layer meets the contact, and a surplus of up to a plane, may come from that limit or from only a slight preference"]}, "run_times": ["structure search with the learned potential PET-MAD, 5 runs (102 to 151 atoms): 341 to 563 s each on 16 vCPUs (AMD EPYC, Intel Xeon).", "r²SCAN relaxation in our DFT code, 3 runs (104 to 151 atoms): 139 to 1,716 s each on 16 vCPUs (AMD EPYC, Intel Xeon).", "r²SCAN single point in our DFT code (104 atoms): 823 s on 16 vCPUs (AMD EPYC).", "r²SCAN single point in our DFT code (151 atoms): 411 s on 60 vCPUs (Intel Xeon).", "r²SCAN single point in our DFT code (108 atoms): 87 s on 16 vCPUs (AMD EPYC)."]}